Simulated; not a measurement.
{"formula": "Zr2Cr4Ga3N3", "space_group": "C2/c", "property": "plasma frequency and Fermi velocity", "method": {"name": "r²SCAN", "program": "The DFT code and BoltzTraP2 26.3.1", "known_error": "In our tests on 28 metals, its plasma frequencies missed the measured ones by 13% in the median and were mostly too high, most of all in the magnets Fe and FeSn, at 1.7 and 2.6 times the measured."}, "notes": ["BoltzTraP2 interpolated the bands from 1469 irreducible k-points. The sums over the Fermi surface are at 300 K, without spin–orbit coupling. The plasma frequency is Drude's, unscreened. All electrons are taken to have one mean free path λ, which isn't calculated. Correlations that make electrons heavier are left out.", "These are the figures of the magnetic order that is given, and can change much with that order.", "The remaining notes are on the crystal's structure and ground state.", "r²SCAN can give a metal moments that are too large, or that the real one lacks, and can choose the wrong order."], "caution": "The crystal's structure or ground state is in some doubt; see the notes after the results.", "values": {"plasma_frequency_eV": 1.64, "rms_fermi_velocity_1e5_m_per_s": 1.44, "resistivity_times_mean_free_path_1e-16_ohm_m2": 30.3, "lowest_plasma_frequency_eV": 0.88, "highest_plasma_frequency_eV": 1.91, "resistivity_times_mean_free_path_along_best_axis_1e-16_ohm_m2": 22.5, "resistivity_times_mean_free_path_along_worst_axis_1e-16_ohm_m2": 88.9}, "structure": {"cell": {"a": 8.956, "b": 5.182, "c": 13.219, "beta": 103.14}, "sites": [["Zr", "8f", 0.0445, 0.0835, 0.8832], ["Cr", "8f", 0.1086, 0.4168, 0.0777], ["Cr", "8f", 0.2247, 0.4155, 0.4223], ["Ga", "4e", 0, 0.4393, 0.25], ["Ga", "8f", 0.2386, 0.1554, 0.2493], ["N", "4c", 0.25, 0.25, 0], ["N", "8f", 0.0826, 0.2483, 0.5]], "relaxed_in": "r²SCAN", "starting_structure": "a calculated one from the Open Quantum Materials Database"}, "ground_state": {"method": "r²SCAN", "program": "dft", "energy_above_hull_meV_per_atom": 90, "magnetic_order": "antiferromagnetic"}, "notes_on_the_results": {"notes": ["The plasma frequency is 1.91 eV along b, 1.91 along a and 0.88 normal to the ab plane, with a root mean square of 1.64. On their own k-mesh, these sums have 0.62 states per eV and atom at the Fermi level.", "The resistivity times λ is 22.5 × 10⁻¹⁶ Ω m² along b, 23.0 at 2° from a and 88.9 at 2° from the normal to the ab plane, with a harmonic mean of 30.3.", "The remaining notes are on the crystal's structure and ground state.", "Against the structure on which the magnetic orders were first compared, the lowest one's relaxation strains the crystal by up to 2.3% and shifts atoms by up to 0.08 Å."]}, "run_times": {"this_property": ["r²SCAN single point with band energies, 9 runs (24 atoms, 297 k-points, spin-polarised): from 2.9 min (bands at 70 k-points) to 11 min (bands at 524 k-points) on 16 vCPUs (Intel Xeon), summing to 57 min.", "BoltzTraP2, band interpolation and Boltzmann transport, 4 runs (24 atoms, 14 bands): from 3 s (70 irreducible k-points) to 13 s (1,469 irreducible k-points) on 4 vCPUs (AMD EPYC), summing to 24 s.", "Together these used 15 vCPU-hours."]}}